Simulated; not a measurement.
{"material": "V₃Pd on c-BN(001)", "family": "contacts to nitride semiconductors", "design": {"semiconductor": "c-BN", "face": "(001)", "contact": "V3Pd"}, "name": "V₃Pd on c-BN(001)", "semiconductor": "c-BN", "semiconductor_face": "(001)", "contact": "V3Pd", "contact_structure": "relaxed from COD 1523039", "contact_space_group": "Pm-3n", "spin": "none, so any magnetic order is left out", "terminating_element": null, "segregated_element": null, "method": "Periodic cells of alternating semiconductor and contact, each with two interfaces and its own orientation of the contact, which takes the strain. The learned potential PET-MAD chose each cell's endings and arrangement. Our DFT code then relaxed all but the semiconductor's middle in r²SCAN (PAW, 480 eV). A barrier joins r²SCAN's Fermi level to the bulk's HSE06 band edges through the electrostatic potential in that middle, with spin–orbit coupling in the valence edge. It and the interface energy are means of the cell's two interfaces. The interface energy is against the bulk semiconductor and the strained contact, whose strain energy is the learned potential's, at the chemical potentials given, which are in the middle of any range that is left free, and against the pure element for any added atoms. That with no reservoir has each cell at the potentials that favour it least, of those that the two crystals allow. A relaxation has settled once its forces are under 0.12 eV/Å and the next step promises under 0.03 eV, or once they are under 0.35 eV/Å and two steps have gained under 0.03 eV.", "check_against_measurements": {"summary": "This method failed its comparison with measurements on such contacts. Against published electron barriers of 13 contacts on GaN and AlN, it was 1.16 eV off (root mean square), though studies of n-type and p-type layers differ by more than that among themselves. Within one study, the difference between two contacts was 1.00 eV off, which is worse than the 0.42 eV of predicting none. AlGaN₂, BN, most compounds and interface energies are unchecked. That comparison came before the search was made to favour stoichiometric faces, and a rerun of most of its cases was still worse than predicting none. The calculated gaps of GaN and AlN are 3.15 and 5.61 eV, against a measured 3.43 (Liu et al., MRS Proceedings) and 6.02 (Physical Review B 82, 075208, 2010). So these values are this method's, and aren't known to be a real contact's.", "properties": {}}, "notes": ["with one cell, the barrier is that of the arrangement found, and another search could give a different one", "every interface is clean and at 0 K; the search lets the outer 3 to 4 Å of each crystal mix, which for a reactive metal can take up most or all of the contact, as that may be only 11 Å thick", "the search is short and can miss the lowest arrangement, and the barriers have no image lowering or band bending", "the k-mesh is shifted to leave out the zone's centre, so states at a band's very edge aren't sampled; a negative barrier means that the Fermi level lies in the band, and its size is rough", "VASP supplied the band edges' small steps from the k-mesh to the true extrema, and the spin–orbit shift", "in choosing the cells, any more or less N than a stoichiometric face has was priced at whichever end of the semiconductor's range of chemical potentials favours it least"], "electron_barrier_eV": 3.35, "hole_barrier_eV": 2.43, "hse06_band_gap_eV": 5.78, "interface_energy_J_per_m2": 3.1, "interface_energy_with_no_reservoir_J_per_m2": 3.13, "values_are": "means over the cells", "cells_without_a_result": 0, "barrier_standard_error_eV": 0.27, "barrier_standard_error_is": "from the 0.27 eV by which such a contact's cells usually scatter", "chemical_potentials_against_the_elements_eV": {"B": -1.32, "N": -1.32, "V": -0.09, "Pd": -0.28}, "cells": [{"contact_face": "(100)", "contact_strains_percent": [6.9, 6.9], "area_angstrom2": 26.1, "formula": "B36N36Pd6V19", "electron_barrier_eV": 3.35, "hole_barrier_eV": 2.43, "interface_energy_J_per_m2": 3.1, "k_mesh": [6, 6, 1], "largest_force_eV_per_angstrom": 0.182, "relaxation_settled": true, "thickest_mixed_layer_angstrom": 0.0, "contact_atoms": 25, "contact_atoms_over_3.6_angstrom_from_the_semiconductors": 17, "structure_from_the_learned_potential": {"lattice_angstrom": [[5.11, 0.0, 0.0], [0.0, 5.11, 0.0], [-0.025, -0.036, 30.515]], "species": ["V", "Pd", "V", "V", "V", "B", "B", "N", "N", "N", "N", "B", "B", "B", "B", "N", "N", "N", "N", "B", "B", "B", "B", "N", "N", "N", "N", "B", "B", "B", "B", "N", "N", "N", "N", "B", "B", "B", "B", "N", "N", "N", "N", "B", "B", "B", "B", "N", "N", "N", "N", "B", "B", "B", "B", "N", "N", "N", "N", "B", "B", "B", "B", "N", "N", "N", "N", "B", "B", "B", "B", "N", "N", "N", "N", "B", "B", "V", "V", "V", "Pd", "V", "Pd", "V", "V", "V", "V", "V", "Pd", "V", "Pd", "V", "V", "V", "V", "V", "Pd"], "cartesian_positions_angstrom": [[1.291, 2.598, -9.69], [1.274, 5.091, -8.792], [3.83, 1.109, -8.76], [3.828, 3.857, -8.444], [1.275, 2.516, -7.424], [2.572, 0.038, -7.104], [5.091, 0.038, -7.102], [5.108, 3.86, -6.353], [2.554, 3.86, -6.353], [2.532, 1.261, -6.292], [0.019, 1.262, -6.29], [3.832, 3.803, -5.442], [3.831, 1.32, -5.431], [1.277, 3.836, -5.407], [1.277, 1.266, -5.371], [3.834, 5.109, -4.526], [3.833, 2.563, -4.514], [1.278, 2.559, -4.504], [1.278, 5.099, -4.496], [2.56, 2.559, -3.602], [2.566, -0.003, -3.607], [5.108, 2.559, -3.602], [5.102, -0.003, -3.606], [2.555, 3.832, -2.71], [2.555, 1.278, -2.71], [5.11, 3.832, -2.71], [5.11, 1.278, -2.71], [3.832, 1.278, -1.807], [3.832, 3.832, -1.807], [1.278, 1.278, -1.807], [1.278, 3.832, -1.807], [3.832, 2.555, -0.903], [3.832, 5.11, -0.903], [1.278, 2.555, -0.903], [1.278, 5.11, -0.903], [0.0, 0.0, 0.0], [0.0, 2.555, 0.0], [2.555, 0.0, 0.0], [2.555, 2.555, 0.0], [0.0, 1.278, 0.903], [0.0, 3.832, 0.903], [2.555, 1.278, 0.903], [2.555, 3.832, 0.903], [1.278, 3.832, 1.807], [1.278, 1.278, 1.807], [3.832, 3.832, 1.807], [3.832, 1.278, 1.807], [1.278, 5.11, 2.71], [1.278, 2.555, 2.71], [3.832, 5.11, 2.71], [3.832, 2.555, 2.71], [2.556, 2.556, 3.609], [2.556, 0.0, 3.607], [0.0, 2.555, 3.606], [0.001, -0.0, 3.603], [0.0, 3.835, 4.507], [2.556, 3.835, 4.515], [0.0, 1.273, 4.507], [2.556, 1.275, 4.515], [1.274, 3.837, 5.403], [1.274, 1.274, 5.403], [3.838, 3.843, 5.408], [3.839, 1.266, 5.408], [1.273, 2.555, 6.304], [3.844, 2.554, 6.296], [1.27, -0.0, 6.314], [3.835, 5.109, 6.327], [2.568, 2.554, 7.171], [-0.001, 2.554, 7.205], [0.033, 5.109, 7.243], [2.512, -0.0, 7.234], [2.573, 3.81, 8.095], [2.573, 1.297, 8.094], [5.086, 1.276, 8.155], [5.086, 3.832, 8.155], [3.8, 1.259, 8.902], [3.8, 3.847, 8.904], [1.313, 2.552, 9.225], [5.096, 5.106, 10.235], [2.714, 5.104, 10.523], [3.844, 2.55, 10.59], [1.25, 2.556, 11.486], [1.161, -0.0, 12.689], [3.744, 3.914, 12.769], [3.743, 1.183, 12.76], [1.262, 2.556, 13.895], [5.051, -0.005, 15.024], [2.566, -0.007, 14.986], [3.82, 2.54, 15.03], [1.264, 2.558, 16.156], [1.27, -0.004, 17.28], [3.822, 3.882, 17.279], [3.819, 1.251, 17.329], [1.265, 2.559, 18.422], [5.021, 0.113, 19.542], [2.622, 0.111, 19.552], [3.818, 2.685, 19.615]]}, "structure_relaxed_in_r2scan": {"lattice_angstrom": [[5.11, 0.0, 0.0], [0.0, 5.11, 0.0], [-0.034, -0.016, 30.593]], "species": ["V", "Pd", "V", "V", "V", "B", "B", "N", "N", "N", "N", "B", "B", "B", "B", "N", "N", "N", "N", "B", "B", "B", "B", "N", "N", "N", "N", "B", "B", "B", "B", "N", "N", "N", "N", "B", "B", "B", "B", "N", "N", "N", "N", "B", "B", "B", "B", "N", "N", "N", "N", "B", "B", "B", "B", "N", "N", "N", "N", "B", "B", "B", "B", "N", "N", "N", "N", "B", "B", "B", "B", "N", "N", "N", "N", "B", "B", "V", "V", "V", "Pd", "V", "Pd", "V", "V", "V", "V", "V", "Pd", "V", "Pd", "V", "V", "V", "V", "V", "Pd"], "cartesian_positions_angstrom": [[1.286, 2.532, -9.73], [1.278, 5.012, -8.793], [3.832, 1.014, -8.867], [3.836, 3.81, -8.432], [1.282, 2.502, -7.436], [2.629, 0.053, -7.114], [5.043, 0.055, -7.113], [5.109, 3.866, -6.371], [2.564, 3.866, -6.373], [2.543, 1.258, -6.294], [0.02, 1.259, -6.29], [3.836, 3.803, -5.445], [3.835, 1.33, -5.437], [1.283, 3.841, -5.429], [1.282, 1.253, -5.382], [3.832, 5.112, -4.528], [3.832, 2.565, -4.514], [1.276, 2.557, -4.515], [1.277, 5.095, -4.494], [2.554, 2.562, -3.611], [2.565, -0.006, -3.615], [5.108, 2.562, -3.61], [5.098, -0.006, -3.615], [2.555, 3.832, -2.71], [2.555, 1.278, -2.71], [5.11, 3.832, -2.71], [5.11, 1.278, -2.71], [3.832, 1.278, -1.807], [3.832, 3.832, -1.807], [1.278, 1.278, -1.807], [1.278, 3.832, -1.807], [3.832, 2.555, -0.903], [3.832, 5.11, -0.903], [1.278, 2.555, -0.903], [1.278, 5.11, -0.903], [0.0, 0.0, 0.0], [0.0, 2.555, 0.0], [2.555, 0.0, 0.0], [2.555, 2.555, 0.0], [0.0, 1.278, 0.903], [0.0, 3.832, 0.903], [2.555, 1.278, 0.903], [2.555, 3.832, 0.903], [1.278, 3.832, 1.807], [1.278, 1.278, 1.807], [3.832, 3.832, 1.807], [3.832, 1.278, 1.807], [1.278, 5.11, 2.71], [1.278, 2.555, 2.71], [3.832, 5.11, 2.71], [3.832, 2.555, 2.71], [2.556, 2.555, 3.611], [2.553, -0.001, 3.611], [-0.002, 2.555, 3.611], [0.002, -0.002, 3.61], [-0.002, 3.834, 4.512], [2.558, 3.833, 4.514], [0.003, 1.273, 4.51], [2.557, 1.276, 4.513], [1.274, 3.832, 5.412], [1.276, 1.275, 5.415], [3.837, 3.841, 5.416], [3.839, 1.266, 5.413], [1.274, 2.554, 6.322], [3.848, 2.553, 6.295], [1.267, -0.003, 6.316], [3.839, 5.11, 6.325], [2.579, 2.555, 7.183], [-0.01, 2.558, 7.233], [0.032, 5.113, 7.248], [2.506, 0.002, 7.235], [2.572, 3.817, 8.088], [2.572, 1.294, 8.091], [5.08, 1.274, 8.174], [5.082, 3.842, 8.174], [3.779, 1.21, 8.91], [3.778, 3.905, 8.909], [1.331, 2.556, 9.237], [5.137, 5.113, 10.224], [2.819, 5.117, 10.664], [3.929, 2.561, 10.59], [1.302, 2.554, 11.53], [1.113, -0.018, 12.742], [3.708, 3.898, 12.83], [3.709, 1.169, 12.804], [1.295, 2.546, 13.922], [5.05, 0.034, 15.083], [2.606, 0.035, 15.014], [3.864, 2.556, 15.065], [1.288, 2.527, 16.196], [1.271, -0.054, 17.328], [3.795, 3.874, 17.313], [3.793, 1.206, 17.377], [1.267, 2.525, 18.47], [5.028, 0.127, 19.556], [2.642, 0.127, 19.592], [3.827, 2.713, 19.65]]}}], "run_times": ["structure search with the learned potential PET-MAD (97 atoms): 846 s on 16 vCPUs (AMD EPYC).", "r²SCAN relaxation in our DFT code (97 atoms): 222 s on 16 vCPUs (AMD EPYC).", "r²SCAN single point in our DFT code (97 atoms): 377 s on 16 vCPUs (AMD EPYC)."]}